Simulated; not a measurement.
{"formula": "CeZn3", "space_group": "Pnma", "property": "surface energy and work function", "of": {"face": "(1 0 0)", "termination": "Zn, with Zn at 0.13 Å and CeZn at 1.25 Å beneath it as cut"}, "method": {"name": "r²SCAN on a slab", "program": "dft", "known_error": "In our r²SCAN tests on four faces of Fe and Ni, work functions were 0.25 to 1.0 eV too low, and Fe's mean surface energy matched measurement; other magnets' are untested."}, "notes": ["The slab was started in the crystal's magnetic order, and no other was tried at the face.", "Its f electrons can settle in other orbitals than the crystal's, which isn't checked directly. In our tests that moved a metal's surface energy by about 0.1 J/m², and made an oxide's far too high.", "The surface stress is rough: in our test on one face of a metal, it went from 0.8 to 1.9 N/m with the mesh and the thickness.", "The moments are sizes, for each element's outermost atoms, however deep those lie. Each is within a sphere whose radius is about 0.4 of its atom's shortest bond, so a change in that bond at the face changes the value by that alone.", "The cut breaks 25.5 Ce–Zn (3.07 to 3.56 Å), 12.8 Zn–Zn (2.59 to 2.79 Å) and 4.3 Ce–Ce (3.85 Å) bonds per nm², for the two new faces together.", "The slab is bare and stoichiometric. A learned potential (PET-OMat) chose its cut and starting positions, from which r²SCAN relaxed it. A reconstruction may have been missed, and no other thickness was tried.", "The remaining notes are on the crystal's structure and ground state.", "r²SCAN leaves the 4f electron of trivalent Ce at the Fermi level, which can make an insulator a metal. A partly filled 4f shell has several states in r²SCAN, and a calculation can end in one that is up to 0.1 eV per atom above the lowest.", "r²SCAN can give a metal moments that are too large, or that the real one lacks, and can choose the wrong order."], "caution": "Some of these results are doubtful; see the notes after them.", "structure": {"cell": {"a": 6.559, "b": 4.57, "c": 10.289}, "sites": [["Ce", "4c", 0.2417, 0.25, 0.1516], ["Zn", "4c", 0.0704, 0.25, 0.8627], ["Zn", "4c", 0.2592, 0.25, 0.4531], ["Zn", "4c", 0.4498, 0.25, 0.8773]], "relaxed_in": "r²SCAN", "starting_structure": "a calculated one from the Materials Project", "slab": {"atoms": 64, "thickness_A": 13.1, "surface_cell": {"a": 9.14, "b": 10.29, "gamma": 90.0}}}, "values": {"surface_energy_J_per_m2": 1.16, "work_function_eV": 3.92, "tensile_surface_stress_averaged_over_directions_N_per_m": 0.7, "outer_atoms_move_out_from_slab_middle_A": {"Zn": -0.15}, "moment_within_spheres_of_topmost_atoms_μB": {"Ce": 1.07}, "their_moment_within_spheres_in_the_crystal_μB": {"Ce": 0.94}}, "ground_state": {"method": "r²SCAN", "program": "dft", "energy_above_hull_meV_per_atom": 6, "magnetic_order": "antiferromagnetic"}, "notes_on_the_results": {"notes": ["Those differ slightly, which adds to the error of any difference between the runs, and can by itself fail a check."]}, "run_times": {"this_property": ["The learned potential PET-OMat, first guess at the structure, which DFT may not use (32 atoms): 10 s on 4 vCPUs (Intel Xeon).", "The learned potential PET-OMat, screening and relaxations of candidate slabs, 3 runs (at most 96 atoms): from 56 s (1 face) to 3.0 min (9 faces) on 16 vCPUs, summing to 5.0 min.", "r²SCAN relaxation in a fixed cell, with its SCF unconverged (32 atoms, 24 k-points, spin-polarised, cell with vacuum): 20 min on 16 vCPUs (Intel Xeon).", "r²SCAN relaxation in a fixed cell (32 atoms, 24 k-points, spin-polarised, cell with vacuum, 6 steps): 1.7 h on 32 vCPUs (Intel Xeon).", "r²SCAN single point, with its SCF unconverged (32 atoms, 54 k-points, spin-polarised, cell with vacuum): 74 min on 16 vCPUs (Intel Xeon).", "r²SCAN single point (32 atoms, 54 k-points, spin-polarised, cell with vacuum): 1.8 h on 32 vCPUs (Intel Xeon).", "r²SCAN single point, 6 runs (spin-polarised): from 3.1 min (32 atoms, 360 k-points) to 39 min (64 atoms, 36 k-points, cell with vacuum) on 16 vCPUs (Intel Xeon), summing to 88 min.", "r²SCAN relaxation in a fixed cell, 3 runs (64 atoms, spin-polarised, cell with vacuum): from 8.8 min (12 k-points, 6 steps) to 16 min (16 k-points, 7 steps) on 16 vCPUs (Intel Xeon), summing to 36 min.", "Together these used 174 vCPU-hours.", "These runs were for 4 cuts of its faces together."]}}